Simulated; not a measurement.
{"film": "amorphous InGaZnO₄ (cooled at 270 K/ps)", "defect": "one added H", "method": "Plane-wave PAW DFT in VASP 6.6.1, with the potentials In_d, Ga_d_GW, Zn, O and H, at 450 eV, in a periodic amorphous cell of about 72 metal atoms, made self-consistent at the one k-point (¼, ¼, ¼). Each run begins with a rough one in PBEsol, which in a charged cell gives a BRMIX warning, as it starts from neutral atoms. Every run is a single point at a structure that r²SCAN relaxed in our DFT code, in a cell that a learned potential had quenched. A defect's structure is a minimum from a search about one site. It needn't be the lowest there, nor its charge the stable one. The cell has one defect for about 100 O, and a uniform background cancels any charge. Its O are matched to the perfect film's by the least movement, which also names any vacant site, and a distance from the defect is from the nearest of that site and its H. r²SCAN and LAK are meta-GGAs, and HSE06 is a screened hybrid. A shift is a core electron's binding energy, as XPS sees it, less its element's mean in the perfect cell. An initial-state shift has no hole, and is that of the depth of r²SCAN's 1s level, for the metals too. A shift with the hole comes from the cost in total energy of taking an electron from one atom's O 1s, In 3d, Ga 2p or Zn 2p shell and out of the cell, while the valence electrons relax, without spin, and the atoms and the other core electrons are held. That cost less the 1s level's depth is set against its mean over eight O, or two atoms of that metal, drawn at random from the perfect cell, and the difference is added to the initial-state shift. A defect's cell is aligned with the perfect one on the levels of the half of the atoms that lie furthest from the defect. The atoms described are any hydroxyl's O, the nearest metal to any H on metal and, where electrons are trapped, the nearby metal or pair of metals whose spheres gain most s electrons in r²SCAN. Beside an H, those must also match the metals that hold the electrons in our DFT code. If that leaves no O or no metal, the most changed one is added, which is that within 4 Å whose 1s level the defect moves most, up or down. In, Ga and Zn count as bonded to O within 2.65, 2.35 and 2.5 Å, and to H within 2.45, 2.2 and 2.25, and H to O within 1.3. Sites with no such form, which can be most of them, give no value. Two sites that lead to one form count once, and a quantity is over those that have it in all its methods.", "film's_making": "The film is modelled by 8 cubic, periodic and stoichiometric cells of 168 atoms, with no surface and no hydrogen of their own. A learned potential cooled each from a melt, at 270 K/ps from 1,900 to 700 K, at no pressure. r²SCAN relaxed the cells to zero pressure, though a cube keeps a shear stress of about 1 GPa, and aged them: it put a vacancy (neutral, and +2) or a proton at each O, or a hydride beside each metal atom, relaxed, undid that and relaxed again, and kept any form that was over 0.04 eV lower with no O–O or metal–metal bond. A wider search can still find lower ones. A sputtered or ALD film isn't made so, and its structure may differ.", "known_errors": "An initial-state shift can have the wrong sign beside a defect: in our first 450 or so defects, r²SCAN's hole added 0.4 to 1.0 eV at a hydroxyl, and took 0.3 to 1.0 eV from a metal with trapped electrons, 0.2 ± 0.1 from a hydride's metal and 0.1 ± 0.2 from an O beside a vacancy. Beside a charged defect that was alone, with no free carriers, the shifts would be roughly 0.2 eV higher for each positive charge and lower for each negative one, which can be 100% of them, and that isn't added. The few drawn atoms leave the zero of the shifts with a hole unsure by about 0.04 eV, or 8% of a shift of 0.5 eV. In five defects' cells, a cutoff of 600 eV or four k-points moved r²SCAN's shifts by at most 0.01 eV, or 2% of their mean size. Between gases, such shifts were within about 5% of those of PySCF with all electrons, though each metal had only two or three gases. No larger cell was tried, and no second code has repeated a film.", "lab_check": "Against hydroxyls' measured O 1s shifts in eight crystalline hydroxides and oxyhydroxides, r²SCAN's were 14% (0.16 eV) off on average, mostly too small, which passes our bar of 25%. LAK's and HSE06's were 12% off. In amorphous InGaZnO₄, ZnGa₂O₄ and ZnAl₂O₄, seven separations of O 1s from a metal's line, less the same in that metal's own oxide, were 92% (0.23 eV) off in r²SCAN, which misses that bar, though the sources themselves scatter by 0.1 to 0.3 eV. The shifts of metal–metal bonds in GaSe and InSe had the right sign and were 33% too small, but are too few for a test. No shift at a vacancy or a hydride was checked.", "summary_of": "XPS shifts", "density_g/cm³": 5.75, "cells": 8, "the Ga 2p shift of a metal with a share of the trapped electrons at charge −1 (with two electrons trapped on metals), with the hole, in eV": {"values": 8, "how_many_of_those_are_of_a_form_that": {"is of a sort that in HSE06 is almost never as stable as charge +1, except in Ga-rich films with no In": 8, "leaves a lasting rearrangement of the film": 4}, "mean": {"r²SCAN": -0.31, "LAK": -0.35, "HSE06": -0.35}, "standard_deviation": {"r²SCAN": 0.26, "LAK": 0.28, "HSE06": 0.27}, "least": {"r²SCAN": -0.71, "LAK": -0.83}, "most": {"r²SCAN": 0.07, "LAK": 0.04, "HSE06": 0.05}}, "the Ga 2p shift of the most changed metal within 4 Å at charge +1, with the hole, in eV": {"values": 14, "how_many_of_those_are_of_a_form_that": {"lies over another that a wider search found at its site": 2, "leaves a lasting rearrangement of the film": 1}, "mean": {"r²SCAN": 0.35, "LAK": 0.36, "HSE06": 0.35}, "standard_deviation": {"r²SCAN": 0.2, "LAK": 0.21, "HSE06": 0.21}, "least": {"r²SCAN": -0.08, "LAK": -0.08, "HSE06": -0.12}, "most": {"r²SCAN": 0.63, "LAK": 0.66}, "mean_by_the_atom's_neighbours,_or_for_a_hydroxyl's_H_by_its_O's": {"4 O (10 values)": {"r²SCAN": 0.37, "LAK": 0.38, "HSE06": 0.38}, "5 O (4 values)": {"r²SCAN": 0.28, "LAK": 0.33, "HSE06": 0.29}}}, "the Ga 2p shift of the nearest metal to an H on metal at charge −1, with the hole, in eV": {"values": 12, "how_many_of_those_are_of_a_form_that": {"leaves a lasting rearrangement of the film": 2, "is of a sort that usually isn't the lowest at this charge": 12}, "mean": {"r²SCAN": -0.29, "LAK": -0.29, "HSE06": -0.33}, "standard_deviation": {"r²SCAN": 0.22, "LAK": 0.23, "HSE06": 0.23}, "least": {"LAK": -0.63}, "most": {"r²SCAN": 0.16, "LAK": 0.18, "HSE06": 0.16}, "mean_by_the_atom's_neighbours,_or_for_a_hydroxyl's_H_by_its_O's": {"3 O and 1 H (5 values)": {"r²SCAN": -0.26, "LAK": -0.27, "HSE06": -0.31}, "4 O and 1 H (7 values)": {"r²SCAN": -0.32, "LAK": -0.31, "HSE06": -0.35}}}, "the In 3d shift of a metal with a share of the trapped electrons at charge −1 (with two electrons trapped on metals), with the hole, in eV": {"values": 38, "how_many_of_those_are_of_a_form_that": {"is shallow in r²SCAN, and may ionise in a larger cell": 17, "is of a sort that in HSE06 is almost never as stable as charge +1, except in Ga-rich films with no In": 38, "leaves a lasting rearrangement of the film": 18, "lies over another that a wider search found at its site": 6, "relaxes to another structure in HSE06": 2}, "mean": {"r²SCAN": -0.42, "LAK": -0.43, "HSE06": -0.5}, "standard_deviation": {"r²SCAN": 0.26, "LAK": 0.26, "HSE06": 0.3}, "least": {"r²SCAN": -0.85, "LAK": -0.85, "HSE06": -1.08}, "most": {"r²SCAN": 0.08, "LAK": 0.08, "HSE06": 0.06}, "mean_by_the_atom's_neighbours,_or_for_a_hydroxyl's_H_by_its_O's": {"3 O (15 values)": {"r²SCAN": -0.32, "LAK": -0.33, "HSE06": -0.39}, "4 O (18 values)": {"r²SCAN": -0.46, "LAK": -0.48, "HSE06": -0.54}, "5 O (4 values)": {"r²SCAN": -0.5, "LAK": -0.54, "HSE06": -0.62}}}, "the In 3d shift of the most changed metal within 4 Å at charge +1, with the hole, in eV": {"values": 9, "how_many_of_those_are_of_a_form_that": {"leaves a lasting rearrangement of the film": 5, "lies over another that a wider search found at its site": 2}, "mean": {"r²SCAN": 0.28, "LAK": 0.27, "HSE06": 0.28}, "standard_deviation": {"r²SCAN": 0.23, "LAK": 0.23, "HSE06": 0.27}, "least": {"r²SCAN": -0.03, "LAK": -0.04, "HSE06": -0.07}, "most": {"HSE06": 0.81}, "mean_by_the_atom's_neighbours,_or_for_a_hydroxyl's_H_by_its_O's": {"5 O (4 values)": {"r²SCAN": 0.4, "LAK": 0.39, "HSE06": 0.42}, "6 O (4 values)": {"r²SCAN": 0.1, "LAK": 0.11, "HSE06": 0.08}}}, "the In 3d shift of the nearest metal to an H on metal at charge −1, with the hole, in eV": {"values": 6, "how_many_of_those_are_of_a_form_that": {"is of a sort that usually isn't the lowest at this charge": 6, "leaves a lasting rearrangement of the film": 2}, "mean": {"r²SCAN": -0.05, "LAK": -0.05, "HSE06": -0.08}, "standard_deviation": {"r²SCAN": 0.31, "LAK": 0.32, "HSE06": 0.34}, "least": {"r²SCAN": -0.63, "LAK": -0.66, "HSE06": -0.71}, "most": {"r²SCAN": 0.22, "LAK": 0.21, "HSE06": 0.21}}, "the O 1s shift of a hydroxyl's O at charge +1, with the hole, in eV": {"values": 36, "how_many_of_those_are_of_a_form_that": {"lies over another that a wider search found at its site": 8, "leaves a lasting rearrangement of the film": 10}, "mean": {"r²SCAN": 1.58, "LAK": 1.7, "HSE06": 1.6}, "standard_deviation": {"r²SCAN": 0.47, "LAK": 0.48, "HSE06": 0.48}, "least": {"r²SCAN": 0.35, "LAK": 0.46, "HSE06": 0.33}, "most": {"r²SCAN": 2.48, "LAK": 2.6, "HSE06": 2.53}, "mean_by_the_atom's_neighbours,_or_for_a_hydroxyl's_H_by_its_O's": {"In2Zn (7 values)": {"r²SCAN": 1.39, "LAK": 1.53, "HSE06": 1.42}, "InGa (4 values)": {"r²SCAN": 1.74, "LAK": 1.88, "HSE06": 1.77}, "InGaZn (6 values)": {"r²SCAN": 1.78, "LAK": 1.91, "HSE06": 1.79}, "InZn2 (6 values)": {"r²SCAN": 1.48, "LAK": 1.6, "HSE06": 1.5}}}, "the O 1s shift of a hydroxyl's O at charge −1 (with two electrons trapped on metals), with the hole, in eV": {"values": 34, "how_many_of_those_are_of_a_form_that": {"is shallow in r²SCAN, and may ionise in a larger cell": 15, "is of a sort that in HSE06 is almost never as stable as charge +1, except in Ga-rich films with no In": 34, "leaves a lasting rearrangement of the film": 18, "lies over another that a wider search found at its site": 5, "relaxes to another structure in HSE06": 2}, "mean": {"r²SCAN": 1.17, "LAK": 1.28, "HSE06": 1.15}, "standard_deviation": {"r²SCAN": 0.53, "LAK": 0.53, "HSE06": 0.54}, "least": {"r²SCAN": 0.0, "LAK": 0.09, "HSE06": -0.04}, "mean_by_the_atom's_neighbours,_or_for_a_hydroxyl's_H_by_its_O's": {"Ga2Zn (3 values)": {"r²SCAN": 1.87, "LAK": 1.99, "HSE06": 1.88}, "In2 (4 values)": {"r²SCAN": 0.33, "LAK": 0.45, "HSE06": 0.29}, "In2Zn (6 values)": {"r²SCAN": 0.94, "LAK": 1.05, "HSE06": 0.93}, "InGa (3 values)": {"r²SCAN": 1.71, "LAK": 1.83, "HSE06": 1.7}, "InGaZn (4 values)": {"r²SCAN": 1.56, "LAK": 1.68, "HSE06": 1.55}, "InZn2 (5 values)": {"r²SCAN": 1.25, "LAK": 1.33, "HSE06": 1.21}}}, "the O 1s shift of the most changed O within 4 Å at charge −1, with the hole, in eV": {"values": 32, "how_many_of_those_are_of_a_form_that": {"leaves a lasting rearrangement of the film": 9, "is of a sort that usually isn't the lowest at this charge": 32, "relaxes to another structure in HSE06": 1}, "mean": {"r²SCAN": -0.23, "LAK": -0.24, "HSE06": -0.25}, "standard_deviation": {"r²SCAN": 0.39, "LAK": 0.41, "HSE06": 0.41}, "most": {"r²SCAN": 0.45, "LAK": 0.45, "HSE06": 0.47}, "mean_by_the_atom's_neighbours,_or_for_a_hydroxyl's_H_by_its_O's": {"GaZn3 (3 values)": {"r²SCAN": 0.12, "LAK": 0.09, "HSE06": 0.1}, "In2Ga (6 values)": {"r²SCAN": -0.18, "LAK": -0.17, "HSE06": -0.17}, "InGa2 (3 values)": {"r²SCAN": -0.14, "LAK": -0.12, "HSE06": -0.13}, "InGaZn (4 values)": {"r²SCAN": -0.17, "LAK": -0.17, "HSE06": -0.19}, "InGaZn2 (4 values)": {"r²SCAN": -0.32, "LAK": -0.36, "HSE06": -0.34}}}, "the Zn 2p shift of a metal with a share of the trapped electrons at charge −1 (with two electrons trapped on metals), with the hole, in eV": {"values": 7, "how_many_of_those_are_of_a_form_that": {"is shallow in r²SCAN, and may ionise in a larger cell": 5, "leaves a lasting rearrangement of the film": 3, "lies over another that a wider search found at its site": 1, "is of a sort that in HSE06 is almost never as stable as charge +1, except in Ga-rich films with no In": 7}, "mean": {"r²SCAN": -0.21, "LAK": -0.29, "HSE06": -0.29}, "standard_deviation": {"r²SCAN": 0.38, "LAK": 0.4, "HSE06": 0.39}, "least": {"r²SCAN": -0.59, "LAK": -0.72}, "most": {"r²SCAN": 0.4, "LAK": 0.35, "HSE06": 0.36}}, "the Zn 2p shift of the most changed metal within 4 Å at charge +1, with the hole, in eV": {"values": 13, "how_many_of_those_are_of_a_form_that": {"lies over another that a wider search found at its site": 4, "leaves a lasting rearrangement of the film": 4}, "mean": {"r²SCAN": 0.43, "LAK": 0.44, "HSE06": 0.45}, "standard_deviation": {"r²SCAN": 0.29, "LAK": 0.3, "HSE06": 0.3}, "least": {"r²SCAN": -0.06, "LAK": -0.08, "HSE06": -0.05}, "most": {"r²SCAN": 1.13, "LAK": 1.1}, "mean_by_the_atom's_neighbours,_or_for_a_hydroxyl's_H_by_its_O's": {"3 O (4 values)": {"r²SCAN": 0.63, "LAK": 0.63}, "4 O (8 values)": {"r²SCAN": 0.29, "LAK": 0.29, "HSE06": 0.31}}}, "the Zn 2p shift of the nearest metal to an H on metal at charge −1, with the hole, in eV": {"values": 14, "how_many_of_those_are_of_a_form_that": {"is of a sort that usually isn't the lowest at this charge": 14, "leaves a lasting rearrangement of the film": 5, "relaxes to another structure in HSE06": 1}, "mean": {"r²SCAN": 0.03, "LAK": 0.01, "HSE06": 0.01}, "standard_deviation": {"r²SCAN": 0.32, "LAK": 0.35, "HSE06": 0.35}, "most": {"r²SCAN": 0.6, "LAK": 0.57}, "mean_by_the_atom's_neighbours,_or_for_a_hydroxyl's_H_by_its_O's": {"3 O and 1 H (9 values)": {"r²SCAN": -0.05, "LAK": -0.08, "HSE06": -0.07}, "4 O and 1 H (4 values)": {"r²SCAN": 0.12, "LAK": 0.14, "HSE06": 0.1}}}, "the change from the perfect film in the mean initial-state shift of the O other than a hydroxyl's within 4 Å of the defect at charge +1, in eV": {"values": 36, "how_many_of_those_are_of_a_form_that": {"lies over another that a wider search found at its site": 8, "leaves a lasting rearrangement of the film": 10}, "mean": {"r²SCAN": 0.11}, "standard_deviation": {"r²SCAN": 0.07}, "least": {"r²SCAN": -0.1}, "most": {"r²SCAN": 0.26}}, "the change from the perfect film in the mean initial-state shift of the O other than a hydroxyl's within 4 Å of the defect at charge −1 (with two electrons trapped on metals), in eV": {"values": 34, "how_many_of_those_are_of_a_form_that": {"is shallow in r²SCAN, and may ionise in a larger cell": 15, "is of a sort that in HSE06 is almost never as stable as charge +1, except in Ga-rich films with no In": 34, "leaves a lasting rearrangement of the film": 18, "lies over another that a wider search found at its site": 5, "relaxes to another structure in HSE06": 2}, "mean": {"r²SCAN": -0.05}, "standard_deviation": {"r²SCAN": 0.12}, "least": {"r²SCAN": -0.31}, "most": {"r²SCAN": 0.21}}, "the change from the perfect film in the mean initial-state shift of the O within 4 Å of the defect at charge −1, in eV": {"values": 32, "how_many_of_those_are_of_a_form_that": {"leaves a lasting rearrangement of the film": 9, "is of a sort that usually isn't the lowest at this charge": 32, "relaxes to another structure in HSE06": 1}, "mean": {"r²SCAN": -0.13}, "standard_deviation": {"r²SCAN": 0.09}, "least": {"r²SCAN": -0.38}, "most": {"r²SCAN": 0.06}}, "the change from the perfect film in the number of the cell's O other than a hydroxyl's with an initial-state shift of over +0.8 eV at charge +1": {"values": 36, "how_many_of_those_are_of_a_form_that": {"lies over another that a wider search found at its site": 8, "leaves a lasting rearrangement of the film": 10}, "mean": {"r²SCAN": 0.17}, "standard_deviation": {"r²SCAN": 1.13}, "least": {"r²SCAN": -3.0}, "most": {"r²SCAN": 3.0}}, "the change from the perfect film in the number of the cell's O other than a hydroxyl's with an initial-state shift of over +0.8 eV at charge −1 (with two electrons trapped on metals)": {"values": 34, "how_many_of_those_are_of_a_form_that": {"is shallow in r²SCAN, and may ionise in a larger cell": 15, "is of a sort that in HSE06 is almost never as stable as charge +1, except in Ga-rich films with no In": 34, "leaves a lasting rearrangement of the film": 18, "lies over another that a wider search found at its site": 5, "relaxes to another structure in HSE06": 2}, "mean": {"r²SCAN": -0.79}, "standard_deviation": {"r²SCAN": 1.41}, "least": {"r²SCAN": -4.0}, "most": {"r²SCAN": 3.0}}, "the change from the perfect film in the number of the cell's O with an initial-state shift of over +0.8 eV at charge −1": {"values": 32, "how_many_of_those_are_of_a_form_that": {"leaves a lasting rearrangement of the film": 9, "is of a sort that usually isn't the lowest at this charge": 32, "relaxes to another structure in HSE06": 1}, "mean": {"r²SCAN": -0.78}, "standard_deviation": {"r²SCAN": 1.5}, "least": {"r²SCAN": -6.0}, "most": {"r²SCAN": 1.0}}}